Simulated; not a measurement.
{"formula": "LaMnNi4H7", "space_group": "F-43m", "property": "magnetic ground state among collinear orders", "method": {"name": "r²SCAN", "program": "dft", "known_error": "On metals of V to Ni other than oxides and halides in our tests, it told rightly whether a magnet has a net moment or is an antiferromagnet in 82 of 96, made strong magnets' net moments 14% too large on average, and gave moments to 13 of 22 that have no magnetic order. Its competing phases and elements may have used any of our builds. Put on one zero, their energies agreed within 0.13 meV per atom in nine of ten, but about one magnetic run in fifty ended in another state."}, "notes": ["The moments are spins alone, and a site's is that within a sphere whose radius is about 0.4 of its atom's shortest bond.", "The polarisation is averaged over about 0.1 eV.", "Moments that are too large can reverse the polarisation's sign, as they do in iron.", "In our tests r²SCAN made most magnetic metals' net moments too large, a few by over half. A weak moment can be several times too large, and even a large one may not be real."], "caution": "Some of these results are doubtful; see the notes after them.", "values": {"magnetic_order": "ferrimagnetic", "kind_of_order_is_decided_in_this_method": true, "net_moment_μB_per_formula_unit": 3.02, "magnetisation_T": 0.32, "site_moments_μB": {"Mn": 3.4, "Ni": -0.25}, "spin_polarisation_at_fermi_level_percent": 76, "list_of_orders": [{"order": "parallel spins on Mn with Ni opposed", "energy_meV_per_magnetic_atom": 0}, {"order": "spins opposed in 2/3 of the Mn–Mn pairs at 5.38 Å", "energy_meV_per_magnetic_atom": 69}, {"order": "spins opposed in half of the Mn–Mn pairs at 5.38 Å", "energy_meV_per_magnetic_atom": 73}]}, "structure": {"cell": {"a": 7.607}, "sites": [["La", "4a", 0, 0, 0], ["Mn", "4c", 0.25, 0.25, 0.25], ["Ni", "16e", 0.6238, 0.6238, 0.6238], ["H", "4b", 0.5, 0.5, 0.5], ["H", "24g", -0.0021, 0.25, 0.25]], "relaxed_in": "r²SCAN", "starting_structure": "a calculated one, made by putting other elements into a structure from the Materials Project or the Crystallography Open Database and relaxing it with the learned potential PET-OMat"}, "ground_state": {"method": "r²SCAN", "program": "dft", "energy_above_hull_meV_per_atom": 123}, "notes_on_the_results": {"notes": ["By their coarse meshes of k-points, the list's energies can be several meV off.", "This is the lowest state found from ten collinear starts. The list's distances and energies, per Mn, are from rougher runs with fewer k-points, on the structure relaxed from parallel spins. With the two compared states relaxed and with the full k-points, the best other state whose large spins aren't parallel lies 66 meV per Mn higher.", "The minority spin has a gap of 0.27 eV, with the Fermi level within 0.05 eV of its lower edge."]}}